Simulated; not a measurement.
{"formula": "La4RuRh2", "space_group": "C2/m", "property": "phonon-limited electrical resistivity", "method": {"name": "Harmonic phonons and their coupling to the electrons by linear response in r²SCAN, without spin–orbit coupling, and then the Boltzmann equation, whose result our own script scales to the converged plasma energy", "program": "dft", "known_error": "In our tests it gave 0.35 to 1.6 times the measured resistivities of 37 compounds, and typically 0.85 times."}, "notes": ["The mesh of phonons stands for a supercell 13 Å wide. The electrons' smearing of 0.4 eV, with which the phonons were calculated, can hide a weak charge-density wave. For the sums over the Fermi surface, the phonons and their coupling were interpolated onto a much denser mesh.", "The resistivity that is given without an axis is the inverse of the conductivity's mean over directions, the mean free path is a mean too, and the plasma energy a root mean square.", "In our tests on 20 superconductors, λ in r²SCAN was typically 1.5 times the value inferred from experiment."], "caution": "Some of these results are doubtful; see the notes after them.", "structure": {"cell": {"a": 11.754, "b": 4.321, "c": 8.951, "beta": 127.8}, "sites": [["La", "4i", 0.0803, 0, 0.3781], ["La", "4i", 0.3122, 0, 0.9098], ["Ru", "2a", 0, 0, 0], ["Rh", "4i", 0.3389, 0, 0.3544]], "relaxed_in": "r²SCAN", "starting_structure": "a calculated one from the Alexandria database"}, "values": {"resistivity_300K_microohm_cm": 71, "principal_resistivity_300K_microohm_cm": [48, 82, 100], "directions_of_principal_resistivity": ["along b", "at 49° to c", "at 11° to a"], "resistivity_rise_300K_percent_per_K": 0.34, "resistivity_77K_microohm_cm": 15, "resistivity_of_8nm_wire_along_best_of_three_axes_300K_microohm_cm": 66, "current_weighted_mean_free_path_300K_nm": 4.5, "drude_lifetime_300K_fs": 9.9, "electronic_thermal_conductivity_by_wiedemann_franz_300K_W_per_m_K": 10, "plasma_energy_eV": 2.6, "principal_plasma_energy_eV": [2.2, 2.5, 3.2], "directions_of_principal_plasma_energy": ["at 9° to a", "at 47° to c", "along b"], "root_mean_square_fermi_speed_1e6_m_per_s": 0.39, "states_of_both_spins_at_fermi_level_per_eV_per_atom": 0.46, "electron_phonon_coupling_lambda": 0.4, "transport_electron_phonon_coupling": 0.4, "phonon_energy_below_which_half_of_the_transport_coupling_lies_meV": 8.7, "phonon_energy_below_which_half_of_the_resistivity_at_77K_lies_meV": 8.4}, "ground_state": {"method": "r²SCAN", "program": "dft", "energy_above_hull_meV_per_atom": 38, "magnetic_order": "none"}, "notes_on_the_results": {"notes": ["The density of states is averaged over much less than 0.1 eV, and a mean over that range differs from it.", "In μΩ cm, the resistivity is 1207 times the transport coupling, λ_tr, over the square of the plasma energy in eV, times 0.99 for how fully 300 K excites the phonons, and times 1.04 for the rest: the current favours the states that scatter least, and the bands change within kT of the Fermi level. The rise with temperature and the value at 77 K are by Ziman's formula, which at 77 K lay 10 to 80% above the full Boltzmann equation in our tests.", "The wire is a square one along b, the best of three directions at right angles, whose walls scatter every electron diffusely. Wires in other directions may differ: in our two tests on cubic metals, they gave up to 7% more in NiAl, and about twice as much in ReO₃.", "The mean free path isn't scaled to the converged plasma energy, and its convergence with the mesh for the Fermi surface wasn't checked. With an eighth of the points on the mesh for the Fermi surface, the resistivity comes out within 1%, and the wire's differs by 1%. The full mesh's density of states is within 3% of the converged one. The phonons' own mesh wasn't refined. At q = (0, 0, 0.5), q = (0.5, 0.5, 0), q = (0.5, 0.5, −0.5), q = (0.5, 0.5, −1) and q = (1, 0, 0) in the reciprocal axes of the cell that is given, where a distortion would double the primitive cell, the phonons are merely interpolated, so an instability there could be missed."]}, "run_times": {"this_property": ["r²SCAN single point (7 atoms, 48 k-points): 8 s on 4 vCPUs (Intel Xeon).", "r²SCAN single point (7 atoms, 540 k-points): 13 s on 16 vCPUs (Intel Xeon).", "r²SCAN relaxation (7 atoms, 240 k-points, 2 steps): 5 s on 16 vCPUs (AMD EPYC).", "r²SCAN DFPT electron–phonon coupling with its ground state, Boltzmann resistivity and Eliashberg equations (7 atoms, 324 k-points, 12-point q-mesh, 6,144-point fine k- and q-mesh): 54 min on 60 vCPUs (Intel Xeon).", "Together these used 54 vCPU-hours."]}}